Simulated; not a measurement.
{"formula": "C15H15BrN2O3", "space_group": "P-1", "property": "effective masses", "method": {"name": "r²SCAN+rVV10 without spin–orbit coupling or phonons, as the bare bands' conductivity masses, averaged over each edge's carriers at 300 K", "program": "The DFT code and BoltzTraP2 26.3.1"}, "notes": ["A carrier's mass is the harmonic mean over directions.", "The distance to the next band is the least at one k-point, among the states within 0.1 eV of the edge.", "A density-of-states mass gives the effective density of states at 300 K, and can lie under the conductivity mass where a band isn't parabolic.", "Values are capped at 50 mₑ. A heavier mass is only rough, and the interpolation's noise can make it far too light.", "Coordinates of k are in the reciprocal axes of the conventional cell.", "The remaining notes are on the crystal's structure and ground state.", "In a crystal of molecules, the gap in r²SCAN+rVV10 was typically 35 to 45% narrower than by G₀W₀ in our tests."], "caution": "Some of these results are doubtful; see the notes after them.", "values": {"electron_mass_mₑ": 9.7, "electron_masses_by_direction_mₑ": {"at 4° from b": 5.3, "at 3° from the normal to the bc plane": 11, "at 4° from the normal to the ab plane": 32}, "electron_density_of_states_mass_mₑ": 6.1, "effective_density_of_conduction_states_at_300_K_per_cm3": 3.8e+20, "conduction_bottom_at": "zone-boundary point k = (0, 0.5, 0.5)", "distance_to_the_next_conduction_band_eV": 0.04, "hole_mass_mₑ": 15, "hole_masses_by_direction_mₑ": {"at 14° from the normal to the ab plane": 7.5, "at 6° from b": 16, "at 14° from the normal to the bc plane": "over 50"}, "hole_density_of_states_mass_mₑ": 10, "effective_density_of_valence_states_at_300_K_per_cm3": 8.1e+20, "valence_top_at": "zone-boundary point k = (0.5, 0, 0)", "distance_to_the_next_valence_band_eV": 0.02}, "structure": {"cell": {"a": 7.381, "b": 8.064, "c": 12.27, "alpha": 71.17, "beta": 87.22, "gamma": 79.39}, "sites": [["C", "2i", 0.0056, 0.2226, 0.1617], ["C", "2i", 0.0302, 0.1556, 0.2911], ["C", "2i", 0.1762, 0.7754, 0.5517], ["C", "2i", 0.208, 0.1467, 0.8293], ["C", "2i", 0.2006, 0.2486, 0.7138], ["C", "2i", 0.2446, 0.5767, 0.9732], ["C", "2i", 0.24, 0.6385, 0.7592], ["C", "2i", 0.2468, 0.6352, 0.1627], ["C", "2i", 0.2743, 0.7031, 0.0358], ["C", "2i", 0.2873, 0.742, 0.2357], ["C", "2i", 0.3032, 0.8721, -0.0113], ["C", "2i", 0.3159, 0.9757, 0.8673], ["C", "2i", 0.3089, 0.1813, 0.6367], ["C", "2i", 0.4274, 0.9136, 0.7881], ["C", "2i", 0.4246, 1.0164, 0.6727], ["H", "2i", 0.0226, 0.0133, 0.3234], ["H", "2i", 0.0658, 0.7608, 0.5013], ["H", "2i", 0.163, 0.1759, 0.315], ["H", "2i", 0.1126, 0.3784, 0.6851], ["H", "2i", 0.1266, 0.1973, 0.8916], ["H", "2i", 0.1609, 0.485, 0.0278], ["H", "2i", 0.2996, 0.6803, 0.5473], ["H", "2i", 0.2065, 0.8765, 0.207], ["H", "2i", 0.2065, 0.9107, 0.5159], ["H", "2i", 0.2566, 0.6745, 0.3249], ["H", "2i", 0.3008, 0.95, 0.0462], ["H", "2i", 0.3732, 0.4945, 0.9592], ["H", "2i", 0.4326, 0.7534, 0.229], ["H", "2i", 0.4898, 0.0331, 0.3883], ["H", "2i", 0.4826, 0.2154, 0.184], ["O", "2i", 0.1082, 0.1806, 0.0906], ["O", "2i", 0.1888, 0.4954, 0.206], ["O", "2i", 0.3879, 0.5449, 0.7555], ["N", "2i", 0.1237, 0.739, 0.6706], ["N", "2i", 0.1579, 0.6614, 0.8608], ["Br", "2i", 0.3009, 0.32, 0.4781]], "relaxed_in": "r²SCAN+rVV10", "starting_structure": "a measured one from the Crystallography Open Database"}, "ground_state": {"method": "r²SCAN+rVV10", "program": "dft", "energy_above_hull_meV_per_atom": 231, "magnetic_order": "none"}, "notes_on_the_results": {"notes": ["Holes, whose edge lies at the zone-boundary point k = (0.5, 0, 0): 7.49 mₑ at 14° from the normal to the ab plane, 16.4 at 6° from b and 100 at 14° from the normal to the bc plane, with a harmonic mean of 14.7. Their density-of-states mass, with all bands and valleys, is 10.2 mₑ. At the edge's own wavevector, the next band lies 0.18 eV lower. Among the states within 0.1 eV of the edge, that vertical distance falls to about 0.02 eV.", "HSE06 puts the valence top at zone-boundary point k = (0, 0, 0.5), so the holes' masses may differ from these.", "The remaining notes are on the crystal's structure and ground state.", "Its volume ends 9% smaller than in the measured structure from which it began. The calculation leaves out thermal and zero-point expansion."], "on_the_method": {"known_error": "We have no test on crystals of molecules or on bands as narrow as its electrons' and holes', whose masses depend strongly on the functional, and whose real carriers often hop as small polarons."}}, "run_times": {"this_property": ["r²SCAN+rVV10 single point with band energies, 5 runs (72 atoms, 18 k-points): from 33 s (bands at 46 k-points) to 2.6 min (bands at 320 k-points) on 16 vCPUs (Intel Xeon), summing to 6.7 min.", "BoltzTraP2, band interpolation and Boltzmann transport (72 atoms, 8 bands, 427 irreducible k-points): 5 s on 4 vCPUs (AMD EPYC).", "Together these used 1.8 vCPU-hours."]}}